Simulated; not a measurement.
{"formula": "MgPd4Sn5", "space_group": "C2/m", "property": "optical response and colour of a metal", "method": {"name": "r²SCAN", "program": "dft", "known_error": "In our tests on 21 metals, its reflectance near 633 nm missed the measured one by 4 percentage points in the median, but by 19 to 28 in copper, TiN and AuAl₂, and in an earlier test by 38 in VN."}, "notes": ["The spectrum is that of independent particles, without local fields or spin–orbit coupling. The free electrons' damping isn't calculated, but taken as 0.1 eV. The transitions between bands are smeared by 0.1 eV, and their lifetimes, which would smooth peaks and dips, are left out.", "A reflectance is a flat surface's at normal incidence, and the colour is that of its mirror reflection in daylight. They and ε are means over polarisations. The film is free-standing and has that mean ε, and the sunlight is AM1.5G. The sphere is far smaller than the wavelength, and a value for a range is a mean over photon energy.", "The lowest plasmon is taken as the first energy at which ε₁ rises through zero with an ε₂ under 2, or under 5 if that zero is sharp. The strongest peak of energy loss can lie far higher. Over 8 eV ε₁ often grazes zero, so the plasmon can be many eV wide, and another zero could have counted. Its energy hasn't been tested against measurement."], "structure": {"cell": {"a": 13.605, "b": 4.513, "c": 6.665, "beta": 91.83}, "sites": [["Mg", "2a", 0, 0, 0], ["Pd", "4i", 0.1627, 0, 0.7568], ["Pd", "4i", 0.4995, 0, 0.2351], ["Sn", "2c", 0, 0, 0.5], ["Sn", "4i", 0.332, 0, 0.5109], ["Sn", "4i", 0.3329, 0, 0.9888]], "relaxed_in": "r²SCAN", "starting_structure": "a calculated one from the Alexandria database"}, "values": {"unscreened_plasma_energy_of_free_electrons_eV": 4.69, "least_unscreened_plasma_energy_over_polarisations_eV": 4.54, "polarisation_of_plasmon_and_onset": "none, as they are those of the mean ε", "lowest_plasmon_eV": 13.09, "interband_onset_eV": null, "reflectance_percent": {"450 nm": 59, "550 nm": 65, "633 nm": 65, "650 nm": 65}, "permittivity_at_633_nm": {"ε1": -9.6, "ε2": 23}, "interband_ε2": {"0.5 eV": 83, "0.75 eV": 54, "1 eV": 43, "1.25 eV": 34, "1.5 eV": 29, "2 eV": 22, "3 eV": 10, "5 eV": 8.1}, "plasmonic_quality_−ε1/ε2_at_633_nm": 0.43, "colour_CIELAB": {"L*": 84, "a*": -1, "b*": 5, "C*": 5}, "sunlight_absorbed_by_an_opaque_piece_percent": 34, "daylight_through_a_10_nm_film_percent": 22, "width_of_hyperbolic_range_eV": 0.0, "absorption_of_a_small_sphere_in_water_um2_per_um3": {"400 to 700 nm": 17, "700 to 1350 nm": 4.2}, "mean_interband_ε2_from_800_to_2500_nm": 46}, "ground_state": {"method": "r²SCAN", "program": "dft", "energy_above_hull_meV_per_atom": 64, "magnetic_order": "none"}, "notes_on_the_results": {"notes": ["The free electrons' plasma energy is 4.69 eV (4.8 along b, 4.7 at 28° from c and 4.5 at 26° from a). With the transitions between bands, the lowest plasmon lies at 13.09 eV, where the mean ε₁ rises through zero and ε₂, with the free electrons' part, is 1.0.", "The mean ε₂ of the transitions between bands is already over 1 at 0.3 eV, the lowest energy that is looked at, so no onset is given. A clear window, in which it stays under 1 just above the plasmon, is looked for only where the plasmon lies under 5 eV.", "At 633 nm, depending on the polarisation, the reflectance runs from 62 to 68%, a contrast of 6 points.", "The absorption of a small sphere of it in water has no strong, clear peak between 0.5 and 5 eV, but rises to 63 μm² per μm³ by 5 eV. The sphere's plasmon needs ε₁ near −3.5 and a small ε₂."]}, "run_times": {"this_property": ["r²SCAN single point with independent-particle optics (10 atoms, 320 k-points, 80-point k-mesh for the optics, 157 bands, k·p interpolation between the k-points): 79 s on 16 vCPUs (Intel Xeon)."]}}